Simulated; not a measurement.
{"formula": "Tl2HfO3", "space_group": "P2_1/m", "property": "effective masses", "method": {"name": "r²SCAN+rVV10 without spin–orbit coupling or phonons, as the bare bands' conductivity masses, averaged over each edge's carriers at 300 K", "program": "The DFT code and BoltzTraP2 26.3.1", "known_error": "In our tests against HSE06 with spin–orbit coupling, r²SCAN's mean masses were 8% off for the electrons of 12 semiconductors and 13% off for the holes of nine, which were mostly too light."}, "notes": ["A carrier's mass is the harmonic mean over directions.", "The distance to the next band is the least at one k-point, among the states within 0.1 eV of the edge.", "Spin–orbit coupling on its heavy atoms can change the masses markedly.", "Coordinates of k are in the reciprocal axes of the conventional cell.", "The remaining notes are on the crystal's structure and ground state.", "The gap in r²SCAN+rVV10 is typically 20 to 30% too narrow, by our tests.", "With spin–orbit coupling a gap in r²SCAN+rVV10 is usually too narrow, so it needn't be nearer the real one than the gap without."], "structure": {"cell": {"a": 7.393, "b": 3.277, "c": 8.861, "beta": 100.11}, "sites": [["Tl", "2e", 0.0188, 0.25, 0.3325], ["Tl", "2e", 0.2454, 0.25, -0.007], ["Hf", "2e", 0.5483, 0.25, 0.6677], ["O", "2e", 0.355, 0.25, 0.4639], ["O", "2e", 0.5319, 0.25, 0.2196], ["O", "2e", 0.8056, 0.25, 0.7964]], "relaxed_in": "r²SCAN+rVV10", "starting_structure": "a calculated one, made by putting other elements into a structure from the Materials Project or the Crystallography Open Database and relaxing it with the learned potential PET-OMat"}, "values": {"electron_mass_mₑ": 0.3, "electron_masses_by_direction_mₑ": {"along b": 0.14, "at 5° from c": 0.46, "at 5° from the normal to the bc plane": 1.2}, "electron_density_of_states_mass_mₑ": 0.77, "effective_density_of_conduction_states_at_300_K_per_cm3": 1.7e+19, "conduction_bottom_at": "near k = (0.49, 0.49, −0.49)", "distance_to_the_next_conduction_band_eV": 0.0, "hole_mass_mₑ": 1.0, "hole_masses_by_direction_mₑ": {"at 2° from the normal to the ab plane": 0.47, "along b": 1.7, "at 2° from a": 3.2}, "hole_density_of_states_mass_mₑ": 3.1, "effective_density_of_valence_states_at_300_K_per_cm3": 1.4e+20, "valence_top_at": "near k = (0, 0.18, 0.5)", "distance_to_the_next_valence_band_eV": 0.51}, "ground_state": {"method": "r²SCAN+rVV10", "program": "dft", "energy_above_hull_meV_per_atom": 61, "magnetic_order": "none"}, "run_times": {"this_property": ["r²SCAN+rVV10 single point with band energies, 6 runs (12 atoms, 48 k-points): from 4 s (bands at 50 k-points) to 27 s (bands at 320 k-points) on 16 vCPUs, summing to 75 s.", "r²SCAN+rVV10 single point with band energies (12 atoms, 48 k-points, bands at 2 k-points): 11 s on 4 vCPUs (Intel Xeon).", "BoltzTraP2, band interpolation and Boltzmann transport (12 atoms, 4 bands, 627 irreducible k-points): 29 s on 4 vCPUs (AMD EPYC).", "Together these used 23 vCPU-minutes."]}}